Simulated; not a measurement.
{"formula": "V6PdGa", "space_group": "Pm-3", "property": "Bader charges", "method": {"name": "r²SCAN, with Bader's analysis of the density", "program": "our DFT code", "known_error": "In our tests on over 100 crystals, our DFT code's and VASP's mean charges of an element differed by 0.01 e in the median, and by about 0.3 e at most, in perchlorates, where our DFT code's match a calculation with all the electrons."}, "notes": ["A Bader charge is not an oxidation state: in a salt it's usually smaller, and in an alloy it also counts how the atoms share the space.", "Our own script averages the atoms' charges, and gives any maximum of the density on a bond between two like atoms of a non-metal or metalloid to those atoms.", "Electrons between the atoms, as in an electride, count as an atom's unless the density has a maximum there.", "The remaining notes are on the crystal's structure and ground state.", "r²SCAN can give a metal moments that are too large, or that the real one lacks, and can choose the wrong order."], "caution": "The crystal's structure or ground state is in some doubt; see the notes after the results.", "structure": {"cell": {"a": 4.794}, "sites": [["V", "6f", 0.2494, 0, 0.5], ["Pd", "1a", 0, 0, 0], ["Ga", "1b", 0.5, 0.5, 0.5]], "relaxed_in": "r²SCAN", "starting_structure": "a calculated one, made by putting other elements into a structure from the Materials Project or the Crystallography Open Database and relaxing it with the learned potential PET-OMat"}, "values": {"mean_charges_e": {"V": 0.51, "Pd": -1.84, "Ga": -1.19}, "mean_basin_volumes_Å3": {"V": 12.0, "Pd": 20.2, "Ga": 17.6}}, "ground_state": {"method": "r²SCAN", "program": "our DFT code", "energy_above_hull_meV_per_atom": 21, "magnetic_order": "antiferromagnetic"}, "notes_on_the_results": {"notes": ["The remaining notes are on the crystal's structure and ground state.", "In its magnetic order, a distortion strains the crystal by up to 0.6% and shifts atoms by up to 0.01 Å, which is averaged out in the structure that is given."]}, "run_times": {"this_property": ["Our DFT code, r²SCAN single point with Bader charges (8 atoms, 864 k-points, spin-polarised): 62 s on 16 vCPUs (AMD EPYC)."]}}